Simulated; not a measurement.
{"step": "CH3NHCH2CH2N(CH3)CH3* → CH3N(CH3)CH2CH2NCH3* + H*", "face": "CoSi₂(111)", "about": "Part of a network of reactions for the thermal atomic layer deposition of CoSi2 on itself. The slab was cut from the crystal at rev-vdW-DF2's lattice (a = 5.349 Å), and is 10.7 Å thick, with its lowest 50% of atoms held and Si outermost. In rev-vdW-DF2 it had the lowest surface energy of 18 endings of 9 low-index faces that aren't polar, each in its smallest cell, at chemical potentials midway between those of the film's equilibria with its two neighbouring solids. In rev-vdW-DF2's tests of this slab with Cl, CO and an adatom, a finer k-mesh than the energies' moved an energy of adsorption by up to 0.02 eV (1.6%), a wider cell (where the site was the same) by 0.01 eV (1.2%), and more held layers by 0.09 eV (7.5%), where the percentages are of those energies' mean size.", "method": "Plane-wave PAW DFT in our DFT code. rev-vdW-DF2 made the structures and vibrations, from starts that learned potentials proposed, and r²SCAN+rVV10, optB88-vdW and RPBE are single points on those structures. optB88-vdW is close kin to rev-vdW-DF2, so their agreement shows little, and RPBE has no dispersion, so it binds large fragments too weakly. A star marks what is adsorbed. Each fragment is alone in its cell on a clean face, where a film that grows is crowded and rough. Energies are electronic, with no zero-point energy unless they say so. The slab is Co36Si72, with its lowest 54 atoms held, in a cell of 1.12 nm² by 30 Å, with a dipole correction. Its k-mesh is 2×2 shifted for structures and 3×3 shifted for energies, which are extrapolated from a Gaussian smearing of 0.2 eV. Each energy had a search for lower electronic states. rev-vdW-DF2's also tested for a magnet, and the other methods have spin only where it found one. Wavenumbers are with the slab held still, so by the reduced mass the stretch of a bond to one of its atoms is too low, by up to about half where that atom is much the lighter. Reactants and products are each at their lowest found, and apart, from runs that aren't among those timed here. Free molecules and solids were relaxed in rev-vdW-DF2 too, in cells and meshes of their own, and each method has one cutoff for them and the slab. Atoms count as bonded within 1.22 times the sum of their covalent radii plus 0.1 Å, and hollows of different stacking aren't told apart.", "search": "The learned potential PET-MAD began 18 scans and 40 guesses with the bonds half made, and refined the lowest, which it also tried at 24 other places. Another learned potential climbed from 32 copies of the lowest tops. DFT tried 3 of the lowest paths, and a lower one may exist. Moves between sites and conformers are taken to be faster than the step. One calculator jumped between all these structures, which is the likely cause of any warning on its trajectory's energy.", "known_errors": ["Against 15 barriers of small molecules on Ru, Rh, Ir and NiAl, derived from measurements (three are those of functionals that match molecular beams, one of them RPBE), the mean absolute error was 0.41 eV (46% of the mean size) in rev-vdW-DF2, 0.50 (55%) in r²SCAN+rVV10, 0.35 (39%) in optB88-vdW and 0.16 (18%) in RPBE. On average rev-vdW-DF2 put the 7 from the gas 0.56 eV (77%) too low, the 5 splittings on the surface 0.29 eV (31%) too low and the 3 recombinations 0.28 eV (22%) too high. In rev-vdW-DF2, 29 differences between them of over 0.2 eV (0.87 on average) were 58% off, and 86% had the right sign. So rev-vdW-DF2 missed our pass mark (0.2 eV and 25%, with differences under 50% off and 85% right in sign). RPBE met it. Trends between faces are barely tested. No measured case had a halogen, a precursor or a large ligand, or was on Mo or a silicide.", "A random 162 steps were searched again on PET-MAD alone, about three times as hard and from another seed. In rev-vdW-DF2 its top was over 0.1 eV lower (about 14% of a typical barrier) in 24, and that much higher in 11. Only 10 of the lower ones were converged saddles that lead to the products, and those were at most 0.5 eV lower.", "As a test of the program alone, VASP made r²SCAN+rVV10 single points on the same structures for 1099 steps of smaller fragments without spin. Its barriers differed from our DFT code's by a mean 0.004 eV (0.6% of their mean size), and by at most 0.03."], "outcome": "The top is a saddle that was converged on DFT's forces, with a negative curvature along its mode. DFT relaxations from its two sides gave the structures before and after it. Those could stop at 0.05 eV/Å, so either may be a shelf and no true minimum.", "top_above_the_reactants_eV": {"rev-vdW-DF2": 0.76, "r²SCAN+rVV10": 0.82, "optB88-vdW": 0.8, "RPBE": 0.8, "range": "0.06 eV, 8% of their mean size (0.06 eV without RPBE)"}, "top_above_the_free_molecule_eV": {"rev-vdW-DF2": -1.01, "r²SCAN+rVV10": -1.23, "optB88-vdW": -0.99, "RPBE": 0.66, "range": "1.89 eV, 194% of their mean size (0.24 eV without RPBE)", "signs": "differ, but only by RPBE's"}, "reaction_energy_eV": {"rev-vdW-DF2": -0.19, "r²SCAN+rVV10": -0.33, "optB88-vdW": -0.15, "RPBE": -0.05, "range": "0.28 eV, 156% of their mean size (0.18 eV without RPBE)", "signs": "agree"}, "rates": {"about": "By transition-state theory, at kT/h over the highest in free energy of the top and the two sides, with no tunnelling, diffusion or count of equivalent paths. Where two fragments meet, a constant is per site, and is to be multiplied by both coverages. The adsorbate's atoms vibrate harmonically on a rigid slab, with imaginary modes and those under 50 cm⁻¹ raised to that, which understates the entropy of what is loosely bound.", "°C": [200, 300, 400], "forward": {"rev-vdW-DF2_zero_point_change_to_the_top_eV": -0.24, "rev-vdW-DF2_prefactor_over_the_top_at_300_°C_per_s": "1.2e+13", "log10_rate_constant_per_s": {"rev-vdW-DF2": [7.5, 8.5, 9.3], "r²SCAN+rVV10": [6.8, 8.0, 8.8], "optB88-vdW": [7.0, 8.2, 9.0], "RPBE": [7.0, 8.1, 8.9], "range": [0.7, 0.5, 0.5], "range_without_RPBE": [0.7, 0.5, 0.5]}}, "backward": {"rev-vdW-DF2_zero_point_change_to_the_top_eV": -0.1, "rev-vdW-DF2_prefactor_over_the_top_at_300_°C_per_s": "2.3e+13", "log10_rate_constant_per_s": {"rev-vdW-DF2": [4.2, 5.9, 7.1], "r²SCAN+rVV10": [2.0, 4.1, 5.5], "optB88-vdW": [4.2, 5.9, 7.0], "RPBE": [5.2, 6.7, 7.7], "range": [3.2, 2.6, 2.2], "range_without_RPBE": [2.2, 1.8, 1.6]}}, "from_the_gas": {"about": "Of an ideal gas that is trapped at every collision, and then either leaves or takes this step, on 15 sites a nm².", "collisions_per_site_and_s_at_10_Pa": [8000.0, 7300.0, 6700.0], "log10_chance_per_collision": {"rev-vdW-DF2": [0.0, 0.0, 0.0], "r²SCAN+rVV10": [0.0, 0.0, 0.0], "optB88-vdW": [0.0, 0.0, 0.0], "RPBE": [-12.5, -11.4, -10.5], "range": [12.5, 11.4, 10.5], "range_without_RPBE": [0.0, 0.0, 0.0]}}}, "in_rev-vdW-DF2": {"apart": {"CH3NHCH2CH2N(CH3)CH3*": "N to 1 Si (×2)", "CH3N(CH3)CH2CH2NCH3*": "N to 1 Co and 1 Si; N to 1 Si", "H*": "H to 1 Co and 1 Si"}, "along_the_path": {"before": {"eV_against_the_top_on_the_structures_mesh": -0.73, "parting_N5–H6_Å": 1.03, "bonded": "N to 1 Si (×2)"}, "top": {"eV_against_the_top_on_the_structures_mesh": 0.0, "parting_N5–H6_Å": 1.48, "bonded": "N to 1 Si (×2); H to 1 Co"}, "after": {"eV_against_the_top_on_the_structures_mesh": -0.78, "parting_N5–H6_Å": 2.97, "bonded": "N to 1 Si (×2); H to 1 Co and 1 Si"}}, "at_the_top": {"bonds_to_the_slab_Å": {"N5–Si(s)": [1.88], "H6–Co(s)": [1.74], "N13–Si(s)": [2.19]}, "own_bonds_Å": {"C1–N5": 1.46, "N5–C7": 1.46, "C7–C10": 1.53, "C10–N13": 1.49, "N13–C14": 1.48, "N13–C18": 1.48}, "bader_charge_e": -0.45, "bader_charges_e": {"C1": 0.32, "N5": -1.25, "C7": 0.32, "C10": 0.28, "N13": -1.04, "C14": 0.28, "C18": 0.28}, "work_function_eV": {"clean": 5.15, "with_it": 3.52}, "d_band_centre_of_the_bonded_atoms_when_clean_eV": -1.26, "largest_move_of_a_slab_atom_Å": 0.1, "wavenumbers_cm-1": "1103i 77 87 97 128 135 150 180 209 241 263 286 294 308 375 416 461 495 511 774 829 858 892 962 988 1007 1028 1050 1076 1101 1107 1137 1163 1176 1223 1277 1302 1322 1368 1388 1393 1404 1414 1419 1420 1428 1428 1440 1446 1450 2853 2891 2896 2912 2917 2931 2957 2959 2996 3003 3013 3040 3045", "structure_Å": "C1 0.00 0.00 2.78; H2 -0.60 0.37 3.63; H3 0.78 -0.68 3.17; H4 0.51 0.84 2.29; N5 -0.87 -0.67 1.82; H6 -1.74 0.19 0.99; C7 -1.80 -1.64 2.39; H8 -2.61 -1.78 1.65; H9 -2.27 -1.19 3.28; C10 -1.18 -3.00 2.73; H11 -1.01 -3.11 3.82; H12 -0.21 -3.09 2.21; N13 -2.00 -4.16 2.28; C14 -3.35 -4.15 2.88; H15 -3.91 -5.03 2.51; H16 -3.89 -3.25 2.58; H17 -3.27 -4.20 3.98; C18 -1.29 -5.40 2.69; H19 -1.87 -6.27 2.38; H20 -1.16 -5.40 3.79; H21 -0.30 -5.43 2.21; Si(s) -0.32 -0.95 0.04; Co(s) -2.26 0.19 -0.67; Si(s) -2.20 -4.19 0.09"}}, "notes": ["No barrier was sought between the gas and its adsorbed state."], "run_times": ["a search for a fragment's poses with the learned potential PET-MAD (129 atoms): 1,623 s on 16 vCPUs (Intel Xeon).", "a search for a step's saddles with the learned potential PET-MAD (129 atoms): 1,063 s on 16 vCPUs (AMD EPYC).", "rev-vdW-DF2 search for a saddle and its ends in our DFT code, with the learned potential PET-MAD choosing the steps (129 atoms): 645 s on 16 vCPUs (AMD EPYC).", "rev-vdW-DF2 relaxation of a slab in our DFT code (108 atoms): 32 s on 16 vCPUs (AMD EPYC).", "rev-vdW-DF2 single point on a slab in our DFT code, with a search for lower electronic states, 3 runs (108 to 129 atoms): 27 to 534 s each on 16 vCPUs (AMD EPYC, Intel Xeon).", "r²SCAN+rVV10 single point on a slab in our DFT code, with a search for lower electronic states, 2 runs (108 to 129 atoms): 159 to 163 s each on 16 vCPUs (AMD EPYC).", "optB88-vdW single point on a slab in our DFT code, with a search for lower electronic states, 2 runs (108 to 129 atoms): 43 to 134 s each on 16 vCPUs (AMD EPYC, Intel Xeon).", "RPBE single point on a slab in our DFT code, with a search for lower electronic states, 2 runs (108 to 129 atoms): 38 to 131 s each on 16 vCPUs (AMD EPYC, Intel Xeon).", "searches for saddles and their ends with a learned potential, and not DFT (129 atoms): 8 s on one shared H100.", "rev-vdW-DF2 force constants of an adsorbate by finite differences in our DFT code, 4 runs (129 atoms): 519 to 957 s each on 16 vCPUs (AMD EPYC, Intel Xeon)."]}